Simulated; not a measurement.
{"formula": "Lu5In3", "space_group": "P6_3/mcm", "property": "a calculation that gave no result", "of": "relaxed structure and ground state", "method": {"name": "HSE06", "program": "VASP 6.6.1", "in_general": "The crystal is relaxed with density functional theory in VASP, a plane-wave PAW code, using HSE06, a hybrid functional with a quarter of exact exchange at short range, with spin. DFT starts from a learned potential's guess (PET-MAD or PET-OMat) where that lies near the starting structure, and from the starting structure too where the guess goes far. A few collinear magnetic orders are tried wherever a moment survives, and the relaxation keeps the starting symmetry unless such an order lowers it. All this is at 0 K, for perfectly ordered crystals, without zero-point energy, spin–orbit coupling, a Hubbard U or long-range dispersion forces. VASP gives the energies, forces and stresses, and our own optimiser moves the atoms and the cell, with the stress corrected for the finite cutoff."}, "notes": ["Its times may leave out other runs that it had begun."], "structure": {"relaxed_in": null, "starting_structure": "a calculated one from the Materials Project", "before_relaxation": {"space_group": "P6_3/mcm", "cell": {"a": 8.863, "c": 6.501}, "sites": [["Lu", "4d", "1/3", "2/3", 0], ["Lu", "6g", 0.2491, 0, 0.25], ["In", "6g", 0.6073, 0, 0.25]]}}, "notes_on_the_results": {"notes": ["The cell is over our size limit for HSE06 in VASP, which counts its volume, electrons and k-points."]}, "run_times": {"this_calculation": ["VASP, r²SCAN single point, 3 runs (16 atoms, light settings): from 12 min (12 k-points, spin-polarised) to 19 min (96 k-points) on 4 vCPUs, summing to 47 min.", "VASP, r²SCAN single point, 8 runs: from 9.8 min (16 atoms, 80 k-points, spin-polarised, light settings) to 5.3 h (32 atoms, 48 k-points, spin-polarised, light settings) on 16 vCPUs, summing to 8.1 h.", "The learned potential PET-OMat, finite-difference Hessian to precondition DFT's relaxation, 2 runs (16 atoms): 8 to 12 s each on 4 vCPUs (Intel Xeon).", "VASP, r²SCAN relaxation, 2 runs (16 atoms, 80 k-points, spin-polarised): 2.3 h (4 steps) and 2.6 h (6 steps) on 16 vCPUs (AMD EPYC).", "Together these used 210 vCPU-hours."]}}